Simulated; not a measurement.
{"formula": "LiVMoO6", "space_group": "Cm", "property": "relaxed structure and formation energy", "method": {"name": "r²SCAN", "program": "dft", "known_error": "On oxides and halides in our tests, it missed measured formation enthalpies by 0.07 eV per atom and volumes by 1% on average. Its competing phases and elements may have used any of our builds. Put on one zero, their energies agreed within 0.13 meV per atom in nine of ten, but about one magnetic run in fifty ended in another state."}, "notes": ["A learned potential took the relaxation's first steps, and DFT finished it. No distortion of lower symmetry was looked for, except any that an order of spins or orbitals brings, so the crystal may be unstable against one.", "The hull is built from a list of measured and predicted phases of these elements, in the same method. Most of those were relaxed by a learned potential and then loosely by DFT, which in a few left the potential's cell as it was.", "In our tests the cohesive energies of 22 transition metals missed by 0.4 eV per atom on average, and a compound carries its elements' errors in proportion.", "A label such as O1 counts that element's sites, in the structure's order.", "The formation energy is relative to bcc Li, bcc V, bcc Mo and O₂ molecules.", "Our list of phases has no other structure of this formula, so none was compared.", "The relaxed crystal is itself among the listed phases, one from the Materials Project.", "In a chromate or an alkali metal's vanadate, the gap in r²SCAN can be too wide, as four were by 15 to 23% in our tests."], "values": {"formation_energy_eV_per_atom": -2.317, "energy_above_hull_meV_per_atom": 11, "cohesive_energy_eV_per_atom": 5.53, "band_gap_eV": 3.08, "gap_is_direct": false, "least_direct_gap_eV": 3.1, "density_g_per_cm3": 3.96, "volume_Å3_per_atom": 11.63, "magnetic_order": "none", "dimensions_of_bonding": 3, "is_polar": true, "nearest_neighbours_Å": {"V–O": 1.62, "Mo–O": 1.7, "Li–O": 2.0}, "neighbours": {"Li": "6 O at 2.00 to 2.42 Å [LiO₆ octahedron, uneven bonds, angles 77 to 109°]", "V": "5 O (2 at 1.62 to 1.67, 2 at 1.91 and 1 at 2.15 Å, the nearest two 108° apart) [distorted VO₅ square pyramid; 1 more O at 2.58 Å]", "Mo": "6 O (5 at 1.70 to 2.13 and 1 at 2.42 Å) [MoO₆ octahedron, uneven bonds, angles 73 to 104°]", "O1": "1 V at 1.67 Å, 1 Li at 2.00 Å and 1 Mo at 2.42 Å", "O2": "2 Mo at 1.91 Å (143° apart) and 1 V at 2.15 Å", "O3": "1 V at 1.62 Å and 2 Li at 2.23 Å", "O4": "1 Mo at 1.70 Å and 2 Li at 2.42 Å", "O5": "2 V at 1.91 Å (143° apart) and 1 Mo at 2.13 Å", "O6": "1 Mo at 1.73 Å and 1 Li at 2.06 Å"}, "shortest_distances_of_other_pairs_Å": {"V–Mo": 3.26, "Li–V": 3.28, "Li–Mo": 3.41, "Li–Li": 3.63, "V–V": 3.63, "Mo–Mo": 3.63}, "lowest_mixture_of_other_formulas": [{"formula": "LiV3O8", "space_group": "P2_1/m", "share_of_atoms": 0.444, "formation_energy_eV_per_atom": -2.503, "structure_is_from": "the Materials Project"}, {"formula": "MoO3", "space_group": "P2_1/c", "share_of_atoms": 0.296, "formation_energy_eV_per_atom": -2.069, "structure_is_from": "the Materials Project"}, {"formula": "Li2MoO4", "space_group": "R-3", "share_of_atoms": 0.259, "formation_energy_eV_per_atom": -2.323, "structure_is_from": "the Materials Project"}], "energy_above_that_mixture_meV_per_atom": 11}, "structure": {"cell": {"a": 9.334, "b": 3.628, "c": 6.659, "beta": 111.86}, "sites": [["Li", "2a", 0, 0, 0], ["V", "2a", 0.2105, 0, 0.6869], ["Mo", "2a", 0.8356, 0, 0.3796], ["O", "2a", 0.0456, 0, 0.7294], ["O", "2a", 0.3325, 0, 0.4698], ["O", "2a", 0.3503, 0, 0.9207], ["O", "2a", 0.6821, 0, 0.1404], ["O", "2a", 0.7175, 0, 0.5991], ["O", "2a", 0.9951, 0, 0.306]], "relaxed_in": "r²SCAN", "before_relaxation": {"source": "a calculated one from the Materials Project", "space_group": "Cm", "cell": {"a": 9.465, "b": 3.718, "c": 6.782, "beta": 112.32}, "sites": [["Li", "2a", 0, 0, 0], ["V", "2a", 0.1979, 0, 0.6737], ["Mo", "2a", 0.8256, 0, 0.3769], ["O", "2a", 0.0323, 0, 0.7201], ["O", "2a", 0.3189, 0, 0.4586], ["O", "2a", 0.3419, 0, 0.9078], ["O", "2a", 0.6709, 0, 0.1342], ["O", "2a", 0.705, 0, 0.5891], ["O", "2a", 0.9847, 0, 0.3007]]}}, "notes_on_the_results": {"notes": ["Through its 6 O, Li shares edges with 2 Li, and corners with 3 V and 4 Mo. Through its 5 O, V shares edges with 2 Mo, and corners with 3 Li, 2 V (V–O–V 143°) and 1 Mo. Through its 6 O, Mo shares edges with 2 V, and corners with 4 Li, 1 V and 2 Mo (Mo–O–Mo 143°).", "The MoO₃ in the mixture lies 28 meV per atom below a measured form, which is in space group Pnma (COD 9014987).", "No moments survive from a start with parallel spins.", "The band gap is indirect, from the zone-boundary point k = (0.5, 0.5, −0.5) to a point near k = (0.53, 0.4, −0.61). At their nearest, the two edges' k-points lie 0.20 Å⁻¹ apart. The least direct gap lies at a point near k = (0.5, 0.43, −0.56). Here k is in the reciprocal axes of the conventional cell."]}, "run_times": {"relaxation_and_ground_state": ["r²SCAN single point, 2 runs (9 atoms): 13 s (100 k-points, spin-polarised) and 23 s (400 k-points) on 4 vCPUs (Intel Xeon).", "r²SCAN relaxation (9 atoms, 100 k-points, 9 steps): 12 s on 4 vCPUs (Intel Xeon 6975P-C).", "r²SCAN single point with band energies (9 atoms, 100 k-points, bands at 179 k-points): 6 s on 16 vCPUs (AMD EPYC).", "r²SCAN single point with band energies, 2 runs (9 atoms, 100 k-points): 5 s (bands at 53 k-points) and 5 s (bands at 30 k-points) on 4 vCPUs (AMD EPYC 9R45).", "Together these used 5.5 vCPU-minutes."]}}